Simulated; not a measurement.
{"formula": "TiPtGe", "space_group": "F-43m", "property": "dielectric response", "method": {"name": "r²SCAN perturbation theory, at 0 K", "program": "dft", "known_error": "In our tests against measurements, in r²SCAN, electronic permittivities over 5, in transition metals' compounds, were typically 16% too high (12 crystals), and static ones from 20 to 40 were 16% off (20, mostly measured at room temperature)."}, "notes": ["In our tests on crystals that have gaps under 1.5 eV and no Pb or Bi, the electronic permittivity was up to 40% off.", "The indices and the reflectance, at normal incidence, hold well below the gap and above the vibrations, and the polarisability is by Clausius and Mossotti's relation.", "The listed frequencies are harmonic, at Γ and transverse, with each degenerate set given once. Stability away from Γ wasn't calculated.", "The static permittivity is for a cell that keeps its shape, so it leaves out any part from a piezoelectric strain.", "The values leave out spin–orbit coupling.", "The remaining notes are on the crystal's structure and ground state.", "In an intermetallic compound, boride, carbide or silicide of a transition metal, the gap in r²SCAN can be too wide as well as too narrow.", "With spin–orbit coupling a gap in r²SCAN is usually too narrow, so it needn't be nearer the real one than the gap without."], "caution": "Some of these results are doubtful; see the notes after them.", "structure": {"cell": {"a": 5.948}, "sites": [["Ti", "4a", 0, 0, 0], ["Pt", "4c", 0.25, 0.25, 0.25], ["Ge", "4b", 0.5, 0.5, 0.5]], "relaxed_in": "r²SCAN", "starting_structure": "a calculated one from the Materials Project"}, "values": {"static_permittivity": 22.5, "electronic_permittivity": 17.4, "ionic_permittivity": 5.01, "refractive_index": 4.18, "principal_refractive_indices": [4.177, 4.177, 4.177], "birefringence": 0.0, "reflectance_below_the_gap": 0.377, "electronic_polarisability_Å3_per_formula_unit": 10.6, "static_permittivity_tensor": [[22.5, 0, 0], [0, 22.5, 0], [0, 0, 22.5]], "electronic_permittivity_tensor": [[17.4, 0, 0], [0, 17.4, 0], [0, 0, 17.4]], "born_charges_e": [{"site": "Ti", "mean": 2.81}, {"site": "Pt", "mean": -4.22}, {"site": "Ge", "mean": 1.42}], "infrared_active_frequencies_cm-1": [197, 248], "permittivity_that_each_adds": [1.87, 3.14], "other_optical_frequencies_cm-1": [], "highest_polar_longitudinal_frequency_cm-1": 272}, "ground_state": {"method": "r²SCAN", "program": "dft", "energy_above_hull_meV_per_atom": 0, "magnetic_order": "none"}, "notes_on_the_results": {"notes": ["The k-mesh may be coarse for the vibrations. It wasn't refined further, since a small error in their forces would change the static permittivity by under 4%.", "Of the 5.01 that the ions add to the mean permittivity, 3.14 comes from the vibration at 248 cm⁻¹ (kinetic energy 85% Ti and 13% Pt) and 1.87 from that at 197 cm⁻¹ (74% Ge and 25% Pt). The polar vibrations' mean frequency, weighted by what each adds and taken over inverse squares, is 225 cm⁻¹.", "The lowest optical vibration's kinetic energy is 74% Ge and 25% Pt, and the highest one's 85% Ti and 13% Pt."]}, "run_times": {"this_property": ["r²SCAN DFPT Γ-point phonons, permittivity and Born charges with their ground state (3 atoms, 7×7×7 k-mesh, 7×7×7 k-mesh for the density and further k-points of its own for the field's response): 13 s on 4 vCPUs (AMD EPYC)."]}}